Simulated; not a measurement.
{"formula": "Ta3Te4S2", "space_group": "P3m1", "property": "magnetic ground state among collinear orders", "method": {"name": "r²SCAN+rVV10", "program": "dft", "known_error": "On metals with no moment on V to Ni or in an f shell in our tests, it told rightly whether a magnet has a net moment or is an antiferromagnet in 4 of 7, gave moments to 7 of 18 that have no magnetic order, and made weak magnets' moments several times too large. Its competing phases and elements may have used any of our builds. Put on one zero, their energies agreed within 0.13 meV per atom in nine of ten, but about one magnetic run in fifty ended in another state."}, "notes": ["The moments are spins alone, and a site's is that within a sphere whose radius is about 0.4 of its atom's shortest bond.", "A label such as Ta1 counts that element's sites, in the structure's order.", "The values with spin–orbit coupling rest on a further run, with no atom moved and the spins started along c. All the others leave it out.", "The magnetic orders were compared without spin–orbit coupling, which is strong on Ta, and can change which is lowest.", "r²SCAN+rVV10 can give a metal moments that are too large, or that the real one lacks, and can choose the wrong order."], "caution": "Some of these results are doubtful; see the notes after them.", "structure": {"cell": {"a": 3.544, "c": 20.932}, "sites": [["Ta", "1a", 0, 0, 0], ["Ta", "1a", 0, 0, 0.3425], ["Ta", "1b", "1/3", "2/3", 0.6575], ["Te", "1a", 0, 0, 0.568], ["Te", "1a", 0, 0, 0.747], ["Te", "1b", "1/3", "2/3", 0.0896], ["Te", "1b", "1/3", "2/3", 0.9106], ["S", "1b", "1/3", "2/3", 0.2713], ["S", "1b", "1/3", "2/3", 0.414]], "relaxed_in": "r²SCAN+rVV10", "starting_structure": "a calculated one from the Alexandria database"}, "values": {"magnetic_order": "ferromagnetic", "kind_of_order_is_decided_in_this_method": false, "net_moment_μB_per_formula_unit": 2.11, "magnetisation_T": 0.11, "site_moments_μB": {"Ta1": 0.4, "Ta2": 0.29, "Ta3": 0.39}, "spin_polarisation_at_fermi_level_percent": -28, "with_spin_orbit": {"sizes_of_spin_moments_μB": {"Ta": 0.23}, "net_spin_moment_μB_per_formula_unit": 1.29}, "without_it_on_the_same_k_points": {"sizes_of_spin_moments_μB": {"Ta": 0.36}, "net_spin_moment_μB_per_formula_unit": 2.13}, "list_of_orders": [{"order": "spins opposed in all of the Ta2–Ta3 pairs at 6.90 Å, none of the Ta1–Ta2 pairs at 7.17 Å and none of the Ta1–Ta3 pairs at 7.46 Å", "energy_meV_per_magnetic_atom": -0.1}, {"order": "spins opposed in none of the Ta2–Ta3 pairs at 6.90 Å, all of the Ta1–Ta2 pairs at 7.17 Å and none of the Ta1–Ta3 pairs at 7.46 Å", "energy_meV_per_magnetic_atom": -0.1}, {"order": "parallel spins", "energy_meV_per_magnetic_atom": 0}]}, "ground_state": {"method": "r²SCAN+rVV10", "program": "dft", "energy_above_hull_meV_per_atom": 113}, "notes_on_the_results": {"notes": ["By their coarse meshes of k-points, the list's energies can be several meV off.", "The polarisation is averaged over about 0.1 eV, and is negative since it favours the minority spin.", "The magnetic order is undecided, since the lowest states are too close to rank with confidence. One of them has opposed spins and no net moment, and the values are for another.", "No state is clearly lower than this one, of those found from 18 collinear starts. The list's distances and energies, per Ta, are from rougher runs with fewer k-points, on the structure relaxed from parallel spins. With the full k-points, and relaxed only where that promised a gain, the best other state (spins opposed in none of the Ta2–Ta3 pairs at 6.90 Å, all of Ta1–Ta2 at 7.17 Å and none of Ta1–Ta3 at 7.46 Å) lies 0.2 meV per Ta lower. That is so slight that parallel spins are shown by convention. The list leaves out further states, from +0.3 up.", "Spin–orbit coupling takes the ground state's density of states at the Fermi level from 0.55 to 0.77 per eV per atom. So large a change may come from a sharp peak, and is then unreliable."]}}